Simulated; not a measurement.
{"formula": "CdF2", "space_group": "Fm-3m", "property": "the thermal expansion, the Grüneisen parameter, and the volume and bulk modulus when warm", "method": {"name": "quasi-harmonic phonons, starting from the crystal as relaxed in r²SCAN", "program": "The DFT code; the learned potential PET-OMAD; the learned potential PET-MAD; the learned potential PET-OMat", "settings": {"functional": "PBEsol", "axes": false}, "run_in": "PBEsol", "by_quantity": ["bulk modulus: PBEsol, Reuss's bound at 300 K, on the crystal relaxed again in that", "Grüneisen parameter, linear thermal expansion: PBEsol, quasi-harmonic to first order, at 300 K, on the crystal relaxed again in that", "heat capacity: PBEsol, quasi-harmonic to first order, at constant pressure, with the electrons' part, if any, at 300 K, on the crystal relaxed again in that"], "in_general": "Phonons at a few wavevectors are calculated with the crystal pulled and pushed, after relaxing it in the chosen functional. Grüneisen's relation gives the expansion, at the volume of 0 K. Further anharmonicity and magnetic disorder are left out. For 50 simple crystals at 300 K, PBEsol and r²SCAN were typically 5–10% off measurement, and one time in ten a quarter off (Adachi, 2009; Corruccini and Gniewek, 1961; others). The DFT code gives the forces and stresses. Our own scripts take the compliance and the phonons by finite differences, and sum over the modes. Learned potentials, on structures that they relaxed, usually guide the choice of wavevectors and swelling.", "caveats": ["Learned potentials only chose its wavevectors and screened its stability.", "Here the full approximation takes each frequency as a straight line in the strain. In our test on seven cubic crystals, a fifth to a third of its rise over the first-order value came from that simplification.", "This first-order formula was chosen here over the full quasi-harmonic one because it matched measured expansions better, and this crystal may have been among those compared."]}, "caution": "Some of these results are doubtful; see the notes after them.", "values": {"mean_linear_thermal_expansion_at_300_K_by_PBEsol_in_10⁻⁶/K": 21.1, "mean_linear_thermal_expansion_from_300_to_1000_K_by_PBEsol_in_10⁻⁶/K": null, "mean_Grüneisen_parameter_at_300_K_by_PBEsol": 2.31, "thermal_pressure_coefficient_at_300_K_by_PBEsol_in_MPa/K": 6.6, "Reuss_bulk_modulus_at_300_K_by_PBEsol_in_GPa": "98.6 (and 108.4 at 0 K without vibrations)", "heat_capacity_at_constant_pressure_at_300_K_by_PBEsol_in_J/(K·mol_of_atoms)": 23.6, "volume_at_300_K_with_vibrations_by_PBEsol_in_Å³_per_atom": "13.3 (and 13.01 without them)", "mean_linear_thermal_expansion_at_300_K_in_the_full_quasi-harmonic_approximation_by_PBEsol_in_10⁻⁶/K": null, "share_of_the_positive_part_of_the_expansion_at_300_K_that_modes_with_a_negative_Grüneisen_parameter_cancel_by_PBEsol_in_%": 0}, "structure": {"cell": {"a": 5.388}, "sites": [["Cd", "4a", 0, 0, 0], ["F", "8c", 0.25, 0.25, 0.25]], "relaxed_in": "r²SCAN", "starting_structure": "a measured one from the Crystallography Open Database"}, "notes_on_the_results": {"notes": ["Thermal expansion, quasi-harmonic to first order, in the DFT code with PBEsol, after relaxing the crystal again in that method, to 13.01 Å³ per atom. The phonons are frozen waves at 5 special wavevectors, in supercells of up to 12 atoms, with the crystal pulled and pushed by up to 0.8%. The wavevectors were chosen by the learned potentials PET-OMAD and PET-MAD, which give 21.5 and 19.2 × 10⁻⁶/K for the mean coefficient, on structures that the potentials relaxed and DFT didn't. In our tests such a set typically missed a denser one's mean coefficient by 1%, and one time in ten by 4%.", "At 300 K the mean linear coefficient is 21.1 × 10⁻⁶/K. The mean coefficient is 12.8 at 100 K, 19.2 at 200 K, 21.9 at 400 K, 22.3 at 500 K and 22.7 at 700 K. By 1000 K its mean length has changed by over 1.7%, beyond which this first-order theory isn't trusted. At face value, and if the crystal stays solid, it gives 22.8 at 1000 K, 22.9 at 1300 K and an average of 22.4 from 300 to 1000 K, which isn't counted as a result. The modes and the stiffness are kept as at 0 K, so a real crystal's coefficient usually rises further when hot.", "At 300 K the coefficient is the mean Grüneisen parameter, 2.31, times the heat capacity, 2.85 J/(K cm³), over three times the bulk modulus, 104.2 GPa by Reuss's bound, all at the volume that zero-point motion gives at 0 K. The first two multiply to the thermal pressure coefficient, by which the pressure rises at fixed volume: 6.60 MPa/K. The full quasi-harmonic approximation, which lets the crystal soften as it swells, gives 24.9 × 10⁻⁶/K, which differs by over 15%, and so isn't counted as a result. In our test on alkali halides it was, in PBEsol, 30 to 60% above measurement, and in r²SCAN 10 to 25%, while the first-order value was within 10% in both. Here the full approximation takes each frequency as a straight line in the strain. In our test on seven cubic crystals, a fifth to a third of its rise over the first-order value came from that simplification.", "The lowest third of the modes, at 105 cm⁻¹ on average and with 77% of their kinetic energy on Cd, have a Grüneisen parameter of 2.35, and add 7.7 × 10⁻⁶/K to the mean coefficient. For the middle third (202 cm⁻¹, 80% on F) those are 2.82 and 8.8, and for the highest (332 cm⁻¹, 97% on F) 1.69 and 4.6. In our test, a finer set of wavevectors typically moved such a parameter by under 0.1, but by up to 0.4, and a frequency by up to 6%. No mode at these wavevectors has a negative Grüneisen parameter.", "Zero-point motion changes the static crystal's volume by +0.97%, and warming to 300 K by a further +1.28%, which makes 13.30 Å³ per atom. That takes the bulk modulus from the static crystal's 108.4 GPa to 98.6. The heat capacity at 300 K is 22.6 J/(K·mol of atoms) at constant volume, and 23.6 at constant pressure.", "The calculated modes' frequencies follow, in cm⁻¹ at the volume of 0 K, with each one's Grüneisen parameter under an even pressure in brackets. At q = (1/4, 1/4, 1/4), which stands for 12.5% of the zone: 2 × 61 (0.81), 114 (2.37), 2 × 223 (2.82), 2 × 288 (1.96), 293 (1.64), 356 (1.41). At q = (1/2, 0, 0), which stands for 12.5% of the zone: 2 × 54 (3.12), 140 (1.38), 2 × 179 (3.45), 224 (2.44), 2 × 321 (1.82), 378 (1.35). At q = (3/4, 1/4, 1/4), which stands for 37.5% of the zone: 89 (1.58), 114 (1.36), 151 (3.71), 168 (2.52), 179 (3.35), 207 (2.44), 319 (1.88), 326 (1.70), 374 (1.44). At q = (1/2, 1/2, 0), which stands for 25.0% of the zone: 86 (1.24), 91 (3.55), 149 (1.95), 161 (3.36), 232 (2.38), 263 (2.18), 282 (2.18), 318 (1.49), 365 (1.51). At W, which stands for 12.5% of the zone: 106 (1.76), 108 (7.24), 111 (6.82), 2 × 148 (1.50), 2 × 268 (2.10), 352 (1.66), 380 (1.45). Here q is in the reciprocal axes of the conventional cell.", "In DFT the crystal is stable at the wavevectors that were calculated, near the volume that zero-point motion gives it, and hasn't been tested elsewhere. It is stable throughout the zone in the learned potentials PET-OMAD, PET-MAD and PET-OMat, on structures that the potentials relaxed and DFT didn't. Left out are defects, melting and other changes of phase, and any anharmonicity beyond the modes' shift with strain."], "on_the_method": {"caveats": ["The wavevectors were chosen by the learned potentials PET-OMAD and PET-MAD, which give 21.5 and 19.2 × 10⁻⁶/K for the mean coefficient, on structures that the potentials relaxed and DFT didn't. In our tests such a set typically missed a denser one's mean coefficient by 1%, and one time in ten by 4%.", "The full quasi-harmonic approximation, which lets the crystal soften as it swells and here, as a simplification, takes each frequency as a straight line in the strain, gives 24.9 × 10⁻⁶/K, which differs by over 15%, and so isn't counted as a result. In our test on alkali halides it was, in PBEsol, 30 to 60% above measurement, and in r²SCAN 10 to 25%, while the first-order value was within 10% in both.", "For the middle third (202 cm⁻¹, 80% on F) those are 2.82 and 8.8, and for the highest (332 cm⁻¹, 97% on F) 1.69 and 4.6. In our test, a finer set of wavevectors typically moved such a parameter by under 0.1, but by up to 0.4, and a frequency by up to 6%."]}}, "run_times": {"this_calculation": ["PBEsol single point, 26 runs: from 1 s (3 atoms, 6×6×6 k-mesh) to 42 s (12 atoms, 96 k-points) on 4 vCPUs (Intel Xeon), summing to 9.3 min.", "PBEsol relaxation (3 atoms, 6×6×6 k-mesh, 3 steps): 1 s on 4 vCPUs (Intel Xeon).", "The learned potential PET-OMAD, relaxation, and quasi-harmonic phonons in supercells (3-atom unit cell): 30 s on 4 vCPUs (AMD EPYC).", "The learned potential PET-MAD, relaxation, and quasi-harmonic phonons in supercells (3-atom unit cell): 55 s on 4 vCPUs (AMD EPYC).", "The learned potential PET-OMat, relaxation, and quasi-harmonic phonons in supercells (3-atom unit cell): 35 s on 4 vCPUs (AMD EPYC).", "Together these used 45 vCPU-minutes."]}}